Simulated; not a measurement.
{"formula": "Pb2(SO4)F2", "space_group": "C2/c", "property": "Bader charges", "method": {"name": "r²SCAN, with Bader's analysis of the density", "program": "our DFT code", "known_error": "In our tests on over 100 crystals, our DFT code's and VASP's mean charges of an element differed by 0.01 e in the median, and by about 0.3 e at most, in perchlorates, where our DFT code's match a calculation with all the electrons."}, "notes": ["A Bader charge is not an oxidation state: in a salt it's usually smaller, and in an alloy it also counts how the atoms share the space.", "Our own script averages the atoms' charges, and gives any maximum of the density on a bond between two like atoms of a non-metal or metalloid to those atoms.", "The values leave out spin–orbit coupling.", "The remaining notes are on the crystal's structure and ground state.", "The gap in r²SCAN is typically 20 to 30% too narrow, by our tests.", "With spin–orbit coupling a gap in r²SCAN is usually too narrow, so it needn't be nearer the real one than the gap without."], "structure": {"cell": {"a": 14.317, "b": 4.434, "c": 8.643, "beta": 107.91}, "sites": [["Pb", "8f", 0.155, -0.0118, 0.0765], ["S", "4e", 0, 0.5463, 0.25], ["O", "8f", -0.0054, 0.2562, 0.6077], ["O", "8f", 0.0899, 0.3609, 0.2874], ["F", "8f", 0.2471, 0.4677, 0.1209]], "relaxed_in": "r²SCAN", "starting_structure": "a measured one from the Crystallography Open Database"}, "values": {"mean_charges_e": {"Pb": 1.61, "S": 4.06, "O": -1.42, "F": -0.8}, "mean_basin_volumes_Å3": {"Pb": 20.5, "S": 3.5, "O": 14.6, "F": 13.8}}, "ground_state": {"method": "r²SCAN", "program": "our DFT code", "energy_above_hull_meV_per_atom": 0, "magnetic_order": "none"}, "run_times": {"this_property": ["Our DFT code, r²SCAN single point with Bader charges (18 atoms, 144 k-points): 11 s on 16 vCPUs (AMD EPYC)."]}}